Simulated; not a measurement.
{"guest": "I", "face": "W(110)", "about": "I in place of W, from the face inwards. That bears on whether it gathers at the face of a growing film of W, or is buried in it.", "method": "Plane-wave PAW DFT in VASP 6.6.1, with its usual datasets at 450 eV. rev-vdW-DF2 made the structures, from the proposals of the learned potential PET-MAD. RPBE, BEEF-vdW and r²SCAN+rVV10 are single points on those, with all lengths scaled to each one's own lattice. The face is an ideal one, in a small cell with no other defect, and energies are electronic unless they say otherwise. The slab is W48, 11.1 Å thick with its lowest 16 atoms held, in a cell of 0.57 nm² by 24.7 Å. Its k-mesh is 3×3 for structures and 5×5 for energies, which are extrapolated from a Gaussian smearing of 0.2 eV, and have a dipole correction. The slab's runs have no spin, and each state was tested for a magnet from one start in rev-vdW-DF2. Against rev-vdW-DF2's, lengths are +0.8% in RPBE, +0.5% in BEEF-vdW, -0.1% in r²SCAN+rVV10. The guest is counted from HI less ½ H2, in the gas, and the atom that it replaces from solid W.", "search": "One W atom was replaced in each of 3 of its planes. At each site, PET-MAD relaxed 32 starts up to 1.5 Å off the site, and DFT the lowest one or two that stayed within 2.4 Å of it and left the other atoms on theirs. Any structure in which whole planes of the film had slid was set aside, even if lower, since these values are for the unfaulted film. The guest may be lower between the atoms, on top of the face, or where a neighbour has filled the site, none of which is sought here, and nor is any barrier.", "known_errors": ["Our check against measurements, mostly quoted ones, had only lone atoms in pure metals, with no halogen and only two on a lattice site. It added the interstitials' zero-point energies. For the deepest H's energy against the enthalpy of solution in the bulk, in 14 cases (H), rev-vdW-DF2 was off by a mean 0.11 eV (24% of their mean size), and by 21% in the changes between them, which met our mark. The first figure is 42% in RPBE, 52% in BEEF-vdW and 23% in r²SCAN+rVV10. For the face's state against the deepest, beside the enthalpy of segregation, in 15 cases (C, S, Si and H), rev-vdW-DF2 was off by a mean 0.29 eV (23% of their mean size), and by 56% in the changes between them, which missed our mark. The first figure is 25% in RPBE, 25% in BEEF-vdW and 30% in r²SCAN+rVV10. Those on a lattice site were off by 0.70 eV (50%) and 0.75 eV (79%), against measurements that we had marked beforehand as weak.", "In random samples, the differences between a case's states and tops moved by a mean 0.01 eV (1% of their mean size) and at most 0.10 eV, in 174 cases, with two more k-points each way in rev-vdW-DF2. Lone atoms' formation energies then moved by a mean 0.01 eV (1% of their mean size) and at most 0.14 eV, in 171 cases. The Bader charges' grid wasn't tested.", "Our DFT code, a second code with its own datasets, differed on the energies between states and tops by a mean 0.02 eV (1% of their mean size) and at most 0.14 eV, in 122 cases, and in r²SCAN+rVV10 by a mean 0.02 eV (1% of their mean size) and at most 0.15 eV, in 122 cases. It didn't repeat the formation energies.", "On lattice sites, a larger slab moved those differences in rev-vdW-DF2 by a mean 0.11 eV (13% of their mean size) and at most 0.53 eV, in 18 cases, and the formation energies by a mean 0.09 eV (5% of their mean size) and at most 0.59 eV, in 20 cases.", "Between the atoms, a larger slab moved those differences in rev-vdW-DF2 by a mean 0.08 eV (4% of their mean size) and at most 0.37 eV, in 9 cases, and the formation energies by a mean 0.05 eV (4% of their mean size) and at most 0.20 eV, in 9 cases.", "With three times the starts, on the same potential, 1 of 119 states and 1 of 15 tops were new or over 0.05 eV lower."], "sites": [{"site_under_the_outermost_atoms_Å": 0.0, "the_guest_lies": "beside or over the vacancy, rather than in it", "formation_energy_eV": {"rev-vdW-DF2": -1.29, "RPBE": -0.68, "BEEF-vdW": -1.06, "r²SCAN+rVV10": -1.26, "range": "0.61 eV, 57% of their mean size", "signs": "agree"}, "energy_over_that_at_4.4_Å_eV": {"rev-vdW-DF2": -5.89, "RPBE": -6.05, "BEEF-vdW": -6.06, "r²SCAN+rVV10": -6.46, "range": "0.57 eV, 9% of their mean size", "signs": "agree"}, "in_rev-vdW-DF2": {"move_off_the_site_Å": 2.01, "height_over_the_clean_face's_outermost_atoms_Å": 1.74, "nearest_neighbours_Å": {"W": [2.84, 2.93, 2.93]}, "bader_charge_e": -0.39, "largest_move_of_a_film_atom_Å": 0.09, "it_and_its_neighbours_Å": "I 0.00 0.00 1.74; W -1.82 1.29 -0.01; W 0.87 2.17 -0.02; W -1.75 -1.55 -0.02"}}, {"site_under_the_outermost_atoms_Å": 2.2, "the_guest_lies": "in the site", "formation_energy_eV": {"rev-vdW-DF2": 4.82, "RPBE": 5.58, "BEEF-vdW": 5.21, "r²SCAN+rVV10": 5.42, "range": "0.76 eV, 14% of their mean size", "signs": "agree"}, "energy_over_that_at_4.4_Å_eV": {"rev-vdW-DF2": 0.22, "RPBE": 0.21, "BEEF-vdW": 0.2, "r²SCAN+rVV10": 0.22, "range": "0.02 eV, 9% of their mean size", "signs": "agree"}, "in_rev-vdW-DF2": {"move_off_the_site_Å": 0.08, "height_over_the_clean_face's_outermost_atoms_Å": -2.09, "nearest_neighbours_Å": {"W": [2.74, 2.74, 2.78, 2.78, 2.78, 2.78, 2.85, 2.85, 3.16, 3.16, 3.23, 3.23, 3.29, 3.29]}, "bader_charge_e": -0.4, "largest_move_of_a_film_atom_Å": 0.13, "it_and_its_neighbours_Å": "I 0.00 0.00 -2.09; W 1.39 -0.98 0.06; W -1.39 0.98 0.06; W 2.62 0.94 -2.14; W 0.02 2.78 -2.14; W -0.02 -2.78 -2.14; W -2.62 -0.94 -2.14; W 1.31 -0.93 -4.44; W -1.31 0.93 -4.44; W 1.34 1.89 0.06; W -1.34 -1.90 0.06; W 2.64 -1.86 -2.14; W -2.64 1.86 -2.14; W -1.32 -1.86 -4.45; W 1.32 1.86 -4.45"}}, {"site_under_the_outermost_atoms_Å": 4.4, "the_guest_lies": "in the site", "formation_energy_eV": {"rev-vdW-DF2": 4.61, "RPBE": 5.37, "BEEF-vdW": 5.01, "r²SCAN+rVV10": 5.2, "range": "0.76 eV, 15% of their mean size", "signs": "agree"}, "in_rev-vdW-DF2": {"move_off_the_site_Å": 0.05, "height_over_the_clean_face's_outermost_atoms_Å": -4.47, "nearest_neighbours_Å": {"W": [2.74, 2.74, 2.78, 2.78, 2.78, 2.78, 2.87, 2.87, 3.18, 3.18, 3.23, 3.23, 3.3, 3.3]}, "bader_charge_e": -0.42, "largest_move_of_a_film_atom_Å": 0.1, "it_and_its_neighbours_Å": "I 0.00 0.00 -4.47; W 1.32 -0.93 -6.69; W -1.32 0.93 -6.69; W 2.61 0.94 -4.39; W 0.01 2.78 -4.39; W -0.02 -2.78 -4.39; W -2.61 -0.94 -4.39; W -1.32 0.93 -2.10; W 1.31 -0.93 -2.09; W -1.32 -1.87 -6.68; W 1.32 1.87 -6.68; W 2.64 -1.87 -4.38; W -2.64 1.86 -4.38; W 1.31 1.86 -2.08; W -1.32 -1.86 -2.08"}}], "run_times": ["rev-vdW-DF2 single points on a crystal at several volumes in VASP (1 atoms): 403 s on 16 vCPUs (AMD EPYC).", "RPBE single points on a crystal at several volumes in VASP (1 atoms): 21 s on 16 vCPUs (AMD EPYC).", "BEEF-vdW single points on a crystal at several volumes in VASP (1 atoms): 228 s on 16 vCPUs (Intel Xeon).", "r²SCAN+rVV10 single points on a crystal at several volumes in VASP (1 atoms): 94 s on 16 vCPUs (AMD EPYC).", "a search with the learned potential PET-MAD, 4 runs (48 atoms): 37 to 63 s each on 16 vCPUs (AMD EPYC).", "rev-vdW-DF2 relaxation of a slab in VASP, with the learned potential PET-MAD choosing the steps, 5 runs (48 atoms): 446 to 737 s each on 16 vCPUs (AMD EPYC, Intel Xeon).", "rev-vdW-DF2 single point on a slab in VASP, with Bader's charges by critic2, 4 runs (48 atoms): 457 to 969 s each on 16 vCPUs (AMD EPYC, Intel Xeon).", "RPBE, BEEF-vdW and r²SCAN+rVV10 single points on a slab in VASP, 4 runs (48 atoms): 2,260 to 4,077 s each on 16 vCPUs (AMD EPYC).", "rev-vdW-DF2 test for spin in VASP, 4 runs (48 atoms): 805 to 3,250 s each on 16 vCPUs (AMD EPYC, Intel Xeon).", "rev-vdW-DF2 relaxation of a molecule, and its single points in four functionals, in VASP, 2 runs (2 atoms): 132 to 291 s each on 16 vCPUs (AMD EPYC, Intel Xeon)."]}